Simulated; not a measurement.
{"material": "amorphous Al₃O₃N", "defect": "O vacancy", "method": "These results are calculated by density functional theory, in the hybrid HSE06 unless a key names another functional. The film is modelled by 6 periodic cells, with no surface, which were chosen from 12 for a low energy and a wide gap. First the learned potential PET-MAD-S 1.6 quenched them from the melt at about 60 K/ps, with springs to keep hot anions from pairing. r²SCAN then aged each by keeping whichever of over 100 local disturbances lowered it, and r²SCAN+rVV10 relaxed it to zero stress. Plain r²SCAN then relaxed its atoms once more. Each site is a random O atom of a cell. The film only relaxes about the defect, and isn't melted or annealed with it. The search can move the defect by a bond or more, and to another place at each charge. Our plane-wave PAW DFT code relaxed each charge at fixed volume and spin, first in r²SCAN (500 eV) from distorted starts and from the neighbouring charges' structures, and then in HSE06 (450 eV) from the best of those, at the k-point (¼, ¼, ¼), with Γ too for the band edges. Spin–orbit coupling and zero-point motion are left out. Charged cells have Kumagai and Oba's correction, and vertical levels that of Gake et al., both in our own code, with the film's dielectric constants from perturbation theory in r²SCAN, at Γ in one to three of its cells.", "known_error": "In our tests, mostly on vacancies, H and main-group guests in oxides and nitrides, a site's thermodynamic level in HSE06 moved by 0.05 eV in VASP at the same structures (root mean square), by 0.2 in a cell four times as large, and by 0.2 with 60% more starts, which moved a mean of six sites by 0.1. Most hardly moved, and a few by 1 eV or more. Those starts moved HSE06's vertical levels by 0.4 eV, and formation energies in both HSE06 and r²SCAN by 0.2, apart from two sites in Si₃N₄. Where we compared them, HSE06's gaps of such cells lay from about 1.5 eV under measured ones (SiO₂ and AlN) to about 1 over (Nb₂O₅), so whether a level near an edge is in a real film's gap isn't settled.", "check_against_measurements": "We found no measured level of an identified defect in an amorphous nitride. In HSE06, eleven vertical levels in amorphous oxides were 0.9 eV from measured absorption, photoemission and detrapping energies (root mean square), which misses our bar of 0.6, though an absorption also has the attraction that these leave out. The error in a change was 1.2 eV, against 2.1 for predicting none. HSE06's thermodynamic levels in two silicate glasses failed against redox potentials in melts: under 80% of pairs were in order, and changes were worse than predicting none. A melt compensates each charge and these cells don't, and the errors follow the defect's charge, by about 1 eV for each unit.", "definitions": "A level is the Fermi level at which two relaxed charges are equal in energy, whatever barrier lies between them. A vertical level keeps the atoms of its first charge, and has no attraction between electron and hole. Each method's edges are its own highest filled and lowest empty levels of the same cell with nothing added. They can be tail states, and they and the film's own traps can lie on the miscoordinated atoms that a fast quench leaves. U is the level at which a charge gains an electron less that at which it loses one. It is given only at sites where every carrier is on or beside the defect, so its mean needn't be the difference of the mean levels. A carrier counts as spread if under about half of it lies in a sphere of 15 atoms' volume. So small a cell can't hold a shallow, hydrogen-like state. A state with no unpaired electron is spin-restricted. Each method has its own state of each charge, which is the lowest that it found, except that one with a spread carrier has to be 0.7 eV lower to count, and one with a carrier trapped elsewhere 0.5 eV. Charges that weren't tried can be lower, as the film itself can trap further carriers. A bond is any contact within 0.45 Å of the covalent radii's sum that no third atom bridges at over 80°. Formation energies have the Fermi level at the method's own valence edge, and exchange atoms with O₂ molecules. They leave out what the glass itself gained, where undoing the defect shows a gain. That as first relaxed is of the vacancy where it was made, with no search. An atom's spin or share is that in its Voronoi cell.", "charges_tried": ["+2", "+1", "0", "−1", "−2"], "site": "1 of 6", "place_angstrom": [7.71, 4.49, 6.58], "bonds_of_the_O_that_was_there_in_r2scan": "Al at 1.76, Al at 1.76, Al at 1.87 Å", "the_host_cells_atoms_by_number_of_bonds_in_r2scan": {"Al": {"4": 28, "5": 18, "6": 2}, "N": {"4": 16}, "O": {"3": 42, "4": 6}}, "structure_before_relaxing_made_from_the_r2scan_host": {"lattice_angstrom": [[10.774, 0.157, -0.122], [0.156, 10.521, -0.106], [-0.125, -0.107, 10.393]], "positions_angstrom": {"Al1": [5.99, 8.97, 6.45], "Al2": [10.01, 6.45, 3.83], "Al3": [9.03, 1.43, 5.79], "Al4": [8.91, 4.78, 9.29], "Al5": [5.64, 1.36, 5.29], "Al6": [7.68, 0.82, 0.96], "Al7": [2.91, 2.69, 2.61], "Al8": [1.27, 5.14, 8.08], "Al9": [4.89, 2.21, 9.53], "Al10": [9.44, 9.03, 2.05], "Al11": [3.37, 8.53, 4.75], "Al12": [6.07, 7.65, 3.89], "Al13": [5.68, 3.26, 1.41], "Al14": [7.52, 6.14, 5.97], "Al15": [10.36, 1.23, 1.78], "Al16": [0.39, 3.53, 4.42], "Al17": [7.42, 10.26, 3.69], "Al18": [6.94, 5.5, 3.08], "Al19": [7.24, 8.26, 1.04], "Al20": [1.81, 1.63, 10.02], "Al21": [9.11, 9.63, 8.13], "Al22": [4.69, 8.65, 9.72], "Al23": [5.06, 0.33, 1.96], "Al24": [8.85, 3.89, 2.1], "Al25": [1.78, 0.96, 4.71], "Al26": [5.54, 5.31, 9.24], "Al27": [4.84, 6.03, 6.11], "Al28": [10.25, 7.15, 7.22], "Al29": [6.33, 3.28, 6.9], "Al30": [2.38, 6.76, 10.2], "Al31": [2.74, 8.06, 7.6], "Al32": [7.39, 7.44, 8.73], "Al33": [1.24, 9.18, -0.06], "Al34": [1.91, 7.12, 2.56], "Al35": [1.87, 6.08, 5.5], "Al36": [10.3, 6.59, 0.78], "Al37": [6.49, 0.01, 8.87], "Al38": [3.19, 3.37, 5.77], "Al39": [1.0, 2.23, 6.86], "Al40": [0.38, 3.56, 1.07], "Al41": [0.56, 10.11, 7.22], "Al42": [9.68, 1.63, 9.02], "Al43": [9.36, 4.03, 6.96], "Al44": [2.33, 10.33, 2.22], "Al45": [8.98, 8.81, 5.14], "Al46": [3.57, 0.42, 7.5], "Al47": [3.39, 4.56, 0.68], "Al48": [4.64, 7.42, 1.71], "N49": [1.4, 6.79, 7.15], "N50": [10.15, 3.0, 5.73], "N51": [7.06, 8.84, 4.82], "N52": [2.11, 2.83, 4.29], "N53": [2.14, 3.19, 0.93], "N54": [9.74, 4.83, 0.56], "N55": [3.16, 6.29, 1.48], "N56": [6.66, 8.75, 9.76], "N57": [10.15, 5.36, 7.97], "N58": [4.9, 3.92, 10.24], "N59": [5.91, 1.47, 0.71], "N60": [2.81, 8.33, 9.42], "N61": [6.42, 7.02, 2.15], "N62": [4.21, 7.85, 6.32], "N63": [7.74, 9.84, 1.96], "N64": [6.2, 5.98, 4.72], "O65": [4.31, 3.71, 2.37], "O66": [7.42, 9.76, 7.37], "O67": [1.89, 8.7, 1.81], "O68": [4.75, -0.51, 8.6], "O69": [4.79, 9.22, 1.15], "O70": [10.84, 9.83, 8.81], "O71": [1.8, 3.84, 6.99], "O72": [7.35, 5.7, 9.3], "O73": [8.72, 5.33, 3.31], "O74": [2.31, 5.14, 9.49], "O75": [9.72, 8.23, 3.62], "O76": [10.38, 10.09, 1.11], "O77": [4.94, 2.91, 5.73], "O78": [0.61, 7.18, 10.34], "O79": [9.13, 6.86, 5.64], "O80": [4.86, 6.79, 9.92], "O81": [5.05, 10.56, 6.09], "O82": [8.79, 0.1, 4.65], "O83": [4.45, 8.07, 3.44], "O84": [2.8, 10.04, 4.12], "O85": [5.85, 0.78, 3.61], "O86": [10.16, 8.96, 6.5], "O87": [1.85, 0.24, 0.53], "O88": [3.33, 1.58, 9.03], "O89": [7.06, 4.02, 2.12], "O90": [2.33, 9.75, 7.17], "O91": [3.51, 1.04, 2.34], "O92": [2.07, 7.37, 4.32], "O93": [0.46, 5.27, 4.8], "O94": [2.72, 1.62, 6.4], "O95": [0.7, 1.71, 8.53], "O96": [9.4, 0.74, 7.43], "O97": [7.26, 1.95, 5.84], "O98": [10.54, 3.45, 2.64], "O99": [5.31, 4.86, 7.5], "O100": [0.86, 0.83, 3.06], "O101": [0.33, 6.33, 2.46], "O102": [8.96, 7.67, 1.02], "O103": [6.68, 7.24, 7.11], "O104": [3.39, 5.18, 5.51], "O105": [10.62, 2.14, 0.23], "O106": [0.5, 0.65, 5.9], "O107": [8.19, 0.52, 9.65], "O108": [8.87, 3.16, 8.53], "O109": [6.04, 1.97, 8.24], "O110": [8.69, 1.96, 1.89], "O111": [9.06, 7.84, 8.43]}}, "gap_in_hse06_ev": 4.67, "gap_in_r2scan_ev": 3.72, "levels": [{"charges": "+2/+1", "above_valence_edge_in_hse06_ev": 2.64, "below_conduction_edge_in_hse06_ev": 2.02, "above_valence_edge_in_r2scan_ev": 1.8}, {"charges": "+1/0", "above_valence_edge_in_hse06_ev": 2.52, "below_conduction_edge_in_hse06_ev": 2.14, "above_valence_edge_in_r2scan_ev": 1.79}, {"charges": "0/−1", "above_valence_edge_in_hse06_ev": 4.69, "below_conduction_edge_in_hse06_ev": -0.02, "above_valence_edge_in_r2scan_ev": 3.92, "notes_on_hse06": ["Here it lies above the conduction edge, so charge −1 is at best metastable."]}, {"charges": "−1/−2", "above_valence_edge_in_hse06_ev": 4.56, "below_conduction_edge_in_hse06_ev": 0.1, "above_valence_edge_in_r2scan_ev": 3.95}, {"charges": "+2/0", "above_valence_edge_in_hse06_ev": 2.58, "below_conduction_edge_in_hse06_ev": 2.08, "above_valence_edge_in_r2scan_ev": 1.79}, {"charges": "0/−2", "above_valence_edge_in_hse06_ev": 4.62, "below_conduction_edge_in_hse06_ev": 0.04, "above_valence_edge_in_r2scan_ev": 3.94}], "vertical_levels": [{"from_charge": "+2", "to_charge": "+1", "above_valence_edge_in_hse06_ev": 4.66, "below_conduction_edge_in_hse06_ev": 0.01}, {"from_charge": "+1", "to_charge": "+2", "above_valence_edge_in_hse06_ev": 0.19, "below_conduction_edge_in_hse06_ev": 4.48}, {"from_charge": "+1", "to_charge": "0", "above_valence_edge_in_hse06_ev": 3.94, "below_conduction_edge_in_hse06_ev": 0.72}, {"from_charge": "0", "to_charge": "+1", "above_valence_edge_in_hse06_ev": 0.35, "below_conduction_edge_in_hse06_ev": 4.32}, {"from_charge": "−1", "to_charge": "0", "above_valence_edge_in_hse06_ev": 3.44, "below_conduction_edge_in_hse06_ev": 1.22}, {"from_charge": "−2", "to_charge": "−1", "above_valence_edge_in_hse06_ev": 3.13, "below_conduction_edge_in_hse06_ev": 1.53}], "u_by_charge_in_hse06_ev": {"+1": -0.12, "0": 2.17, "−1": -0.12}, "neutral_formation_energy_as_first_relaxed_in_hse06_ev": 6.14, "neutral_formation_energy_as_first_relaxed_in_r2scan_ev": 6.43, "states_in_hse06": [{"charge": "+2", "unpaired_electrons": 0, "lowest_of_the_charges_tried_at_fermi_levels": "below 2.58 eV", "formation_energy_in_hse06_ev": 0.97, "formation_energy_in_r2scan_ev": 2.85, "correction_included_in_hse06_ev": 0.37, "unpaired_electrons_tried_in_either_method": [0], "starts": {"HSE06": 1, "r²SCAN": 10}, "largest_force_ev_per_angstrom": 0.02, "relaxed_positions_of_atoms_that_moved_over_0.15_angstrom": {"Al1": [5.83, 8.98, 6.74], "Al3": [9.15, 1.58, 5.86], "Al5": [4.36, 0.97, 4.98], "Al6": [7.86, 0.77, 1.04], "Al10": [9.29, 9.16, 2.18], "Al14": [7.47, 6.96, 5.74], "Al15": [10.29, 1.52, 1.9], "Al17": [7.18, 10.29, 3.89], "Al22": [4.71, 8.5, 9.68], "Al25": [1.62, 0.97, 4.62], "Al26": [5.63, 5.18, 9.11], "Al29": [6.12, 2.96, 6.83], "Al33": [1.35, 9.11, -0.23], "Al43": [9.25, 3.88, 6.94], "Al44": [2.29, 10.42, 1.97], "Al45": [9.05, 9.06, 5.17], "Al48": [4.55, 7.49, 1.82], "N50": [10.33, 3.05, 5.72], "N51": [7.1, 8.71, 4.95], "N57": [10.08, 5.31, 7.84], "N63": [7.49, 9.86, 2.14], "O68": [4.78, -0.72, 8.53], "O75": [9.75, 8.41, 3.7], "O76": [9.88, 10.47, 1.29], "O77": [4.87, 2.64, 5.57], "O80": [4.93, 6.7, 9.52], "O81": [4.93, 10.43, 6.15], "O82": [8.52, 0.31, 4.81], "O83": [4.41, 8.21, 3.5], "O84": [3.08, 10.33, 4.32], "O85": [5.54, 0.63, 3.69], "O87": [1.75, 0.22, 0.39], "O97": [7.81, 2.93, 6.24], "O99": [5.52, 4.64, 7.35], "O102": [8.92, 7.79, 1.13], "O109": [5.94, 1.77, 8.2], "O110": [8.6, 2.17, 1.91]}}, {"charge": "+1", "unpaired_electrons": 1, "carriers": "on or beside the defect", "formation_energy_in_hse06_ev": 3.62, "formation_energy_in_r2scan_ev": 4.64, "correction_included_in_hse06_ev": 0.03, "shortest_new_or_shortened_unbridged_contacts_between_the_films_cations": ["Al14–Al43 at 2.80 Å"], "atoms_with_most_spin": [{"atom": "Al14", "spin": 0.38, "from_where_the_vacancy_was_made_angstrom": 1.8, "bonds": "O at 1.78, O at 1.79, N at 1.84, Al at 2.80 Å"}, {"atom": "Al43", "spin": 0.26, "from_where_the_vacancy_was_made_angstrom": 1.6, "bonds": "N at 1.85, O at 1.89, O at 1.94, N at 1.96, Al at 2.80 Å"}], "unpaired_electrons_tried_in_either_method": [1], "starts": {"HSE06": 1, "r²SCAN": 22}, "largest_force_ev_per_angstrom": 0.05, "relaxed_positions_of_atoms_that_moved_over_0.15_angstrom": {"Al3": [9.15, 1.55, 5.84], "Al5": [4.39, 0.95, 5.01], "Al6": [7.85, 0.79, 1.01], "Al10": [9.28, 9.19, 2.19], "Al11": [3.42, 8.62, 4.87], "Al15": [10.3, 1.52, 1.89], "Al17": [7.2, 10.36, 3.86], "Al26": [5.64, 5.18, 9.09], "Al29": [6.12, 2.92, 6.82], "Al33": [1.36, 9.12, -0.25], "Al36": [10.26, 6.73, 0.82], "Al43": [9.14, 3.95, 6.85], "Al44": [2.3, 10.44, 1.95], "Al46": [3.53, 0.34, 7.63], "Al48": [4.59, 7.5, 1.88], "N50": [10.29, 3.06, 5.71], "N63": [7.49, 9.9, 2.09], "O75": [9.72, 8.39, 3.68], "O76": [9.92, 10.47, 1.29], "O77": [4.85, 2.63, 5.58], "O80": [4.93, 6.72, 9.44], "O81": [4.95, 10.4, 6.2], "O82": [8.58, 0.27, 4.76], "O84": [3.12, 10.32, 4.33], "O85": [5.55, 0.69, 3.68], "O87": [1.74, 0.23, 0.38], "O89": [7.06, 4.15, 2.03], "O91": [3.52, 1.01, 2.19], "O97": [7.76, 2.76, 6.19], "O99": [5.54, 4.63, 7.32], "O102": [8.93, 7.82, 1.12], "O109": [5.93, 1.78, 8.2], "O110": [8.61, 2.17, 1.89]}}, {"charge": "0", "unpaired_electrons": 0, "carriers": "on or beside the defect", "lowest_of_the_charges_tried_at_fermi_levels": "above 2.58 eV and below 4.62 eV", "formation_energy_in_hse06_ev": 6.14, "formation_energy_in_r2scan_ev": 6.43, "shortest_new_or_shortened_unbridged_contacts_between_the_films_cations": ["Al14–Al43 at 2.57 Å"], "unpaired_electrons_tried_in_either_method": [0, 2], "starts": {"HSE06": 1, "r²SCAN": 32}, "largest_force_ev_per_angstrom": 0.027, "relaxed_positions_of_atoms_that_moved_over_0.15_angstrom": {"Al14": [7.62, 5.99, 6.01], "Al29": [6.25, 3.14, 6.97], "Al43": [9.23, 4.16, 6.84], "O80": [4.84, 6.76, 9.66], "O99": [5.5, 4.76, 7.46]}}, {"charge": "−1", "unpaired_electrons": 1, "carriers": "on or beside the defect", "formation_energy_in_hse06_ev": 10.83, "formation_energy_in_r2scan_ev": 10.36, "correction_included_in_hse06_ev": 0.26, "shortest_new_or_shortened_unbridged_contacts_between_the_films_cations": ["Al14–Al43 at 2.53 Å"], "atoms_with_most_spin": [{"atom": "Al29", "spin": 0.38, "from_where_the_vacancy_was_made_angstrom": 2.0, "bonds": "O at 1.88, O at 1.91, O at 1.94, O at 2.22 Å"}, {"atom": "Al43", "spin": 0.12, "from_where_the_vacancy_was_made_angstrom": 1.5, "bonds": "N at 1.85, N at 1.94, O at 1.96, Al at 2.53 Å"}, {"atom": "Al14", "spin": 0.12, "from_where_the_vacancy_was_made_angstrom": 1.6, "bonds": "O at 1.85, N at 1.86, O at 1.87, Al at 2.53 Å"}], "unpaired_electrons_tried_in_either_method": [1], "starts": {"HSE06": 1, "r²SCAN": 24}, "largest_force_ev_per_angstrom": 0.044, "relaxed_positions_of_atoms_that_moved_over_0.15_angstrom": {"Al14": [7.63, 6.02, 6.01], "Al29": [6.37, 3.14, 6.99], "Al43": [9.13, 4.17, 6.84], "O109": [5.98, 1.79, 8.29]}}, {"charge": "−2", "unpaired_electrons": 0, "carriers": "on or beside the defect", "lowest_of_the_charges_tried_at_fermi_levels": "above 4.62 eV", "formation_energy_in_hse06_ev": 15.39, "formation_energy_in_r2scan_ev": 14.31, "correction_included_in_hse06_ev": 0.86, "O_atoms_that_moved_over_1.2_angstrom_and_may_have_moved_the_defect": 1, "shortest_new_or_shortened_unbridged_contacts_between_the_films_cations": ["Al14–Al43 at 2.53 Å"], "unpaired_electrons_tried_in_either_method": [0], "starts": {"HSE06": 1, "r²SCAN": 19}, "largest_force_ev_per_angstrom": 0.026, "relaxed_positions_of_atoms_that_moved_over_0.15_angstrom": {"Al14": [7.59, 5.95, 6.05], "Al29": [6.36, 3.13, 7.22], "Al43": [9.25, 4.2, 6.79], "N62": [4.24, 7.95, 6.17], "O68": [4.74, -0.73, 8.5], "O76": [10.29, 10.19, 1.19], "O80": [4.95, 6.77, 10.25], "O99": [4.48, 5.77, 7.82], "O109": [6.01, 1.61, 8.35]}}]}